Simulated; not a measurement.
{"formula": "RhGaSn", "space_group": "F-43m", "property": "plasma frequency and Fermi velocity", "method": {"name": "r²SCAN", "program": "The DFT code and BoltzTraP2 26.3.1", "known_error": "In our tests on 28 metals, its plasma frequencies missed the measured ones by 13% in the median and were mostly too high, most of all in the magnets Fe and FeSn, at 1.7 and 2.6 times the measured."}, "notes": ["BoltzTraP2 interpolated the bands from 120 irreducible k-points. The sums over the Fermi surface are at 300 K, without spin–orbit coupling. The plasma frequency is Drude's, unscreened. All electrons are taken to have one mean free path λ, which isn't calculated. Correlations that make electrons heavier are left out.", "The remaining notes are on the crystal's structure and ground state.", "r²SCAN puts grey tin, the reference for Sn, about 0.1 eV per atom too far below white tin, the metal (against the real difference in Mehl et al., arXiv:2010.07168). So a metal's formation energy can be about 0.1 eV too high for each Sn atom, as our fit to measured intermetallics also finds, with a wide scatter. That changes its energy above the hull only where elemental Sn is a competing phase."], "values": {"plasma_frequency_eV": 7.53, "rms_fermi_velocity_1e5_m_per_s": 9.11, "resistivity_times_mean_free_path_1e-16_ohm_m2": 8.11}, "structure": {"cell": {"a": 6.104}, "sites": [["Rh", "4a", 0, 0, 0], ["Ga", "4c", 0.25, 0.25, 0.25], ["Sn", "4d", 0.75, 0.75, 0.75]], "relaxed_in": "r²SCAN", "starting_structure": "a calculated one from the Open Quantum Materials Database"}, "ground_state": {"method": "r²SCAN", "program": "dft", "energy_above_hull_meV_per_atom": 86, "magnetic_order": "none"}, "notes_on_the_results": {"notes": ["On their own k-mesh, these sums have 0.50 states per eV and atom at the Fermi level."]}, "run_times": {"this_property": ["r²SCAN single point with band energies, 3 runs (3 atoms, 9×9×9 k-mesh): from 7 s (bands at 56 k-points) to 12 s (bands at 320 k-points) on 4 vCPUs (Intel Xeon), summing to 30 s.", "BoltzTraP2, band interpolation and Boltzmann transport, 2 runs (3 atoms, 3 bands): 8 s (56 irreducible k-points) and 8 s (120 irreducible k-points) on 4 vCPUs (Intel Xeon).", "Together these used 3.1 vCPU-minutes."]}}